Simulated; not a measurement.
{"formula": "TiPd6Cu2", "space_group": "C2/m", "property": "Bader charges", "method": {"name": "r²SCAN, with Bader's analysis of the density", "program": "our DFT code", "known_error": "In our tests on over 100 crystals, our DFT code's and VASP's mean charges of an element differed by 0.01 e in the median, and by about 0.3 e at most, in perchlorates, where our DFT code's match a calculation with all the electrons."}, "notes": ["Sites are numbered by element in the order of the structure's list, and are given only where an element's atoms differ by 0.05 e or more.", "A Bader charge is not an oxidation state: in a salt it's usually smaller, and in an alloy it also counts how the atoms share the space.", "Our own script averages the atoms' charges, and gives any maximum of the density on a bond between two like atoms of a non-metal or metalloid to those atoms.", "Electrons between the atoms, as in an electride, count as an atom's unless the density has a maximum there."], "structure": {"cell": {"a": 8.42, "b": 3.937, "c": 8.012, "beta": 105.71}, "sites": [["Ti", "2a", 0, 0, 0], ["Pd", "4i", 0.0048, 0, 0.3189], ["Pd", "4i", 0.3353, 0, 0.4453], ["Pd", "4i", 0.3385, 0, 0.1059], ["Cu", "4i", 0.3247, 0, 0.7722]], "relaxed_in": "r²SCAN", "starting_structure": "a calculated one from the Alexandria database"}, "values": {"mean_charges_e": {"Ti": 1.59, "Pd": -0.31, "Cu": 0.13}, "charges_of_unlike_sites_e": {"Pd1": -0.28, "Pd2": -0.13, "Pd3": -0.51}, "mean_basin_volumes_Å3": {"Ti": 9.3, "Pd": 15.9, "Cu": 11.7}}, "ground_state": {"method": "r²SCAN", "program": "our DFT code", "energy_above_hull_meV_per_atom": 38, "magnetic_order": "none"}, "run_times": {"this_property": ["Our DFT code, r²SCAN single point with Bader charges (9 atoms, 675 k-points): 22 s on 16 vCPUs (AMD EPYC)."]}}